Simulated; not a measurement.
{"formula": "CoBrF", "space_group": "C2/m", "property": "Bader charges", "method": {"name": "r²SCAN+U+rVV10 (U = 2.3 eV on Co), with Bader's analysis of the density", "program": "our DFT code", "known_error": "In our tests on over 100 crystals, our DFT code's and VASP's mean charges of an element differed by 0.01 e in the median, and by about 0.3 e at most, in perchlorates, where our DFT code's match a calculation with all the electrons."}, "notes": ["A Bader charge is not an oxidation state: in a salt it's usually smaller, and in an alloy it also counts how the atoms share the space.", "Our own script averages the atoms' charges, and gives any maximum of the density on a bond between two like atoms of a non-metal or metalloid to those atoms.", "The remaining notes are on the crystal's structure and ground state.", "In our tests on five chlorides and bromides, the gap in r²SCAN with a U was up to 1.5 eV too narrow. We have tested no fluoride, whose gap may be several eV too narrow.", "r²SCAN+U+rVV10 can choose the wrong magnetic order, or give one to a crystal that really has none."], "values": {"mean_charges_e": {"Co": 1.34, "Br": -0.56, "F": -0.78}, "mean_basin_volumes_Å3": {"Co": 10.6, "Br": 30.8, "F": 13.6}}, "structure": {"cell": {"a": 11.587, "b": 3.484, "c": 5.803, "beta": 110.23}, "sites": [["Co", "4i", 0.2517, 0, 0.2355], ["Br", "4i", 0.3938, 0, 0.6797], ["F", "4i", 0.1747, 0, 0.8617]], "relaxed_in": "r²SCAN+U+rVV10 (U = 2.3 eV on Co)", "starting_structure": "a calculated one from the Alexandria database"}, "ground_state": {"method": "r²SCAN+U+rVV10", "program": "our DFT code", "energy_above_hull_meV_per_atom": 65, "magnetic_order": "antiferromagnetic"}, "run_times": {"this_property": ["Our DFT code, r²SCAN+U+rVV10 single point with Bader charges (12 atoms, 240 k-points, spin-polarised): 46 s on 16 vCPUs (Intel Xeon)."]}}